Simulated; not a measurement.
{"formula": "CaTe", "space_group": "Fm-3m", "property": "the gap and the moments in a hybrid functional", "method": {"name": "a hybrid functional, starting from the crystal as relaxed in r²SCAN+rVV10", "program": "dft", "settings": {"hybrid": "PBE0"}, "run_in": "PBE0", "as_run": ["The DFT code calculated the crystal as relaxed in r²SCAN+rVV10, with no atom moved, in PBE0, which has 25% exact exchange at every range, with the rest of exchange and correlation from PBE."], "in_general": "Bands and any moments are made self-consistent in the hybrid from the ground state's magnetic order, with atoms held and without spin–orbit coupling. The less a crystal screens, the more exact exchange it needs. In our tests against 125 nonmagnetic solids' measured gaps, HSE06 was mostly nearer where PBE0 gave under 5 eV, which averaged 0.5 too wide. PBE0 was nearer above. Beyond 6.5 eV both fell short. The DFT code gives the levels and the moments, and our own scripts find the band edges among them.", "caveats": ["Spin–orbit coupling, which is left out, may narrow this gap. In our tests on 257 tellurides, pooled over methods from PBE and r²SCAN to hybrids and G₀W₀, it took 0.2 eV off the gap in the median, and up to 0.6."]}, "notes": ["The DFT code calculated the crystal as relaxed in r²SCAN+rVV10, with no atom moved, in PBE0, which has 25% exact exchange at every range, with the rest of exchange and correlation from PBE."], "values": {"band_gap_by_PBE0_in_eV": 2.94}, "structure": {"cell": {"a": 6.348}, "sites": [["Ca", "4a", 0, 0, 0], ["Te", "4b", 0.5, 0.5, 0.5]], "relaxed_in": "r²SCAN+rVV10", "starting_structure": "a measured one from the Crystallography Open Database"}, "notes_on_the_results": {"notes": ["Band gap (PBE0): 2.94 eV, indirect, from Γ to X. The least direct gap is 4.19 eV, at X. Spin–orbit coupling, which is left out, may narrow this gap. In our tests on 257 tellurides, pooled over methods from PBE and r²SCAN to hybrids and G₀W₀, it took 0.2 eV off the gap in the median, and up to 0.6. r²SCAN+rVV10's own gap is 1.88 eV, and its least direct gap is 3.01 eV."]}, "run_times": {"this_calculation": ["PBE0 single point with band energies (2 atoms, 5×5×5 k-mesh, bands at 1 k-point): 4 s on 16 vCPUs (AMD EPYC)."]}}